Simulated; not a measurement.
{"formula": "BiNiRhO6", "space_group": "P4_2nm", "property": "orbital make-up of the electronic states", "method": {"name": "r²SCAN+U (U = 2.4 eV on Ni), with Löwdin's projections of the states", "program": "our DFT code", "known_error": "In our tests on eleven compounds of Cr to Ni, VASP's U, which acts on other orbitals than our DFT code's, gave the d states 1 to 9 points more of the valence edge, in one made the lowest empty state another band's, and moved the d states' centre up by up to 0.4 eV and the anion's p down by up to 0.6 in the five where those were compared, while another choice of orbitals often changes a share by 10 to 60% of itself."}, "notes": ["Our DFT code projects the states on free atoms' orbitals, made orthogonal by Löwdin's method, and our own script averages over energy, so counts and shares are approximate.", "A shell's centre is the mean energy of the middle 80% of its filled states, over all its element's atoms, and its marks are the means around their 10% and 90% points. Its count includes its share of the bonds, so a formally empty shell has one too.", "What a shell has below the lowest energy that is counted, as in the 2s bands of N, O and F, is left out, so its count can be short.", "Energies are from the valence-band top, and states are counted down to −12 eV, or −17 for Bi 6s. A shell may have gaps between its marks, so its centre is a mean and needn't be a level. Weight in a distant band can pull a mark far out, and the centre too.", "The U lowers the filled states of the shell that it acts on and raises the empty ones, so these figures depend on its size.", "The shares of the highest filled and the lowest empty state are means over any states that are degenerate with them. Those within 0.3 eV can differ, since a flatter band nearby can outweigh that state.", "The rest of the states lies in shells that aren't named, such as most elements' outer s, or in no orbital, as between the atoms. Most metals' empty p shells aren't projected on, so their neighbours' counts and shares take in part of that weight.", "These states are calculated without spin–orbit coupling, which would split Bi 6p.", "The remaining notes are on the crystal's structure and ground state.", "The magnetic orders were compared without spin–orbit coupling, which is strong on Rh, and can change which is lowest.", "r²SCAN+U can choose the wrong magnetic order, or give one to a crystal that really has none."], "caution": "The crystal's structure or ground state is in some doubt; see the notes after the results.", "structure": {"cell": {"a": 4.659, "c": 9.504}, "sites": [["Bi", "2a", 0, 0, 0], ["Ni", "2a", 0, 0, 0.3312], ["Rh", "2a", 0, 0, 0.6675], ["O", "4c", 0.1818, 0.1818, 0.5024], ["O", "4c", 0.1952, 0.1952, 0.8199], ["O", "4c", 0.207, 0.207, 0.1712]], "relaxed_in": "r²SCAN+U (U = 2.4 eV on Ni)", "starting_structure": "a calculated one from the Alexandria database"}, "values": {"filled_shells": {"Bi 6s": {"electrons_per_atom": 1.1, "centre_eV": -9.1, "lower_mark_eV": -9.8, "upper_mark_eV": -3.5}, "Bi 6p": {"electrons_per_atom": 1.1, "centre_eV": -4.6, "lower_mark_eV": -6.6, "upper_mark_eV": -1.6}, "Ni 3d": {"electrons_per_atom": 8.1, "centre_eV": -2.69, "lower_mark_eV": -5.3, "upper_mark_eV": -0.8}, "Rh 4d": {"electrons_per_atom": 6.7, "centre_eV": -3.87, "lower_mark_eV": -6.4, "upper_mark_eV": -0.6}, "O 2p": {"electrons_per_atom": 4.9, "centre_eV": -2.99, "lower_mark_eV": -6.1, "upper_mark_eV": -0.6}}, "shares_within_0.3_eV_of_the_valence_band_top_percent": {"O 2p": 66, "Rh 4d": 16, "Ni 3d": 15, "Bi 6p": 1, "the rest": 2}, "shares_within_0.3_eV_of_the_conduction_band_bottom_percent": {"O 2p": 49, "Rh 4d": 41, "Ni 3d": 5, "Bi 6p": 2, "Bi 6s": 1, "the rest": 3}, "shares_of_the_highest_filled_state_percent": {"O 2p": 61, "Ni 3d": 19, "Rh 4d": 16, "Bi 6p": 1, "the rest": 3}, "shares_of_the_lowest_empty_state_percent": {"O 2p": 51, "Rh 4d": 42, "Bi 6s": 2, "Ni 3d": 2, "Bi 6p": 1, "the rest": 3}}, "ground_state": {"method": "r²SCAN+U", "program": "our DFT code", "energy_above_hull_meV_per_atom": 55, "magnetic_order": "antiferromagnetic"}, "notes_on_the_results": {"notes": ["The remaining notes are on the crystal's structure and ground state.", "The electrons with a U may settle in several states, and this is the lowest that a search found in this cell.", "The ground state's band edges weren't searched for again with spin–orbit coupling, so its gap with that may be too wide.", "The crystal has moments on Rh, which has no U, and in our tests on such compounds the gap in r²SCAN+U was typically a third of HSE06's."]}, "run_times": {"this_property": ["Our DFT code, r²SCAN+U single point with density of states (36 atoms, 5×5×5 k-mesh, 9×9×9 k-mesh for the density of states, spin-polarised): 2.6 min on 16 vCPUs (AMD EPYC)."]}}